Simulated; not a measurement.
{"formula": "K3AuO", "space_group": "Pm-3m", "property": "band gap", "method": {"name": "HSE06, without phonons or spin–orbit coupling, but for the values that name the coupling", "program": "dft", "known_error": "In our tests on 150 semiconductors to which it gave 1 to 4 eV, HSE06 missed the measured gap by 0.3 eV on average, and was up to about 1 eV too narrow in ionic ones."}, "notes": ["The change that spin–orbit coupling makes to the gap is from HSE06 made self-consistent with it.", "In our tests on 16 gaps under 4 eV, HSE06 with the coupling was 0.2 eV narrower than measured on average, and it can be 1 eV narrower in an ionic crystal."], "caution": "The crystal's structure or ground state is in some doubt; see the notes after the results.", "values": {"band_gap_eV": 1.45, "gap_type": "indirect", "valence_top_at": "Γ", "conduction_bottom_at": "X", "least_direct_gap_eV": 1.52, "least_direct_gap_at": "X", "band_gap_with_spin_orbit_eV": 1.38, "least_direct_gap_with_spin_orbit_eV": 1.45}, "structure": {"cell": {"a": 5.178}, "sites": [["K", "3c", 0, 0.5, 0.5], ["Au", "1a", 0, 0, 0], ["O", "1b", 0.5, 0.5, 0.5]], "relaxed_in": "r²SCAN+rVV10", "starting_structure": "a calculated one from the Open Quantum Materials Database"}, "ground_state": {"method": "r²SCAN+rVV10", "program": "dft", "energy_above_hull_meV_per_atom": 31, "band_gap_eV": 0.64, "band_gap_with_spin_orbit_eV": 0.58, "magnetic_order": "none"}, "notes_on_the_results": {"notes": ["The remaining notes are on the crystal's structure and ground state.", "The crystal's relaxation began in space group I4/mcm with 10 atoms in the primitive cell, and ended within 0.03 Å of the higher symmetry of space group Pm-3m.", "Learned potentials relaxed some other structures of this formula and put them higher, and DFT didn't calculate them, so one may still be lower."]}, "run_times": {"this_property": ["HSE06 single point with band energies (5 atoms, 108 k-points, bands at 1 k-point): 11 s on 16 vCPUs (Intel Xeon).", "HSE06 single point (5 atoms, 32 k-points): 4 s on 16 vCPUs (Intel Xeon).", "HSE06+SOC single point (5 atoms, 32 k-points): 16 s on 16 vCPUs (Intel Xeon).", "Together these used 8.3 vCPU-minutes."]}}